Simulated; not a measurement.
{"formula": "C8H4ClN2OTl", "space_group": "P2_1/c", "property": "surface energy and band edges", "of": {"face": "(0 1 2)", "termination": "H, with 2 H (out of TlH2) at 0.13 Å, Tl (out of TlH2) at 0.48 Å and C at 0.95 Å beneath it as cut"}, "method": {"name": "r²SCAN+rVV10 on a slab, with HSE06 for the band edges that are marked so", "program": "dft", "known_error": "In our tests on ten faces, ionisation energies were on average 0.4 eV off in HSE06 and 0.8 in r²SCAN, and up to 1.1 and 1.7 too low (MgO), and seven faces' affinities 0.3 and 0.4 eV off on average, and up to 0.9 and 1.2; the surface energy is untested."}, "notes": ["The band edges are the crystal's own, and leave out the face's states in the gap.", "Layers, chains or molecules can stay where the learned potential left them, with forces under the limit, so the outer atoms' moves are unsure.", "The cut isn't flat, but goes round some atoms.", "The cut breaks 3.6 Tl–O (2.59 to 2.84 Å) bonds per nm², for the two new faces together.", "The slab is bare and stoichiometric. A learned potential (PET-OMat) chose its cut and starting positions, from which r²SCAN+rVV10 relaxed it, with its middle held. A reconstruction may have been missed.", "The remaining notes are on the crystal's structure and ground state.", "The gap in r²SCAN+rVV10 is typically 20 to 30% too narrow, by our tests."], "values": {"surface_energy_J_per_m2": 0.2, "ionisation_energy_eV": 5.22, "electron_affinity_eV": 2.67, "ionisation_energy_hse06_eV": 5.73, "electron_affinity_hse06_eV": 2.19, "gap_at_face_eV": 2.07, "filled_surface_states_above_valence_top_eV": 0.17, "empty_surface_states_below_conduction_bottom_eV": 0.31, "tensile_surface_stress_averaged_over_directions_N_per_m": 0.0, "outer_atoms_move_out_from_slab_middle_A": {"H": 0.01}}, "structure": {"cell": {"a": 3.709, "b": 10.909, "c": 20.762, "beta": 95.99}, "sites": [["Tl", "4e", 0.2455, 0.1208, 0.4272], ["C", "4e", 0.0215, 0.2302, 0.5965], ["C", "4e", 0.12, 0.1446, 0.1175], ["C", "4e", 0.1393, 0.106, 0.182], ["C", "4e", 0.1824, 0.1265, 0.6293], ["C", "4e", 0.2045, 0.059, 0.0713], ["C", "4e", 0.243, 0.5121, 0.7003], ["C", "4e", 0.3032, 0.5599, 0.5886], ["C", "4e", 0.3262, 0.595, 0.6533], ["O", "4e", 0.2483, 0.5994, 0.9776], ["N", "4e", 0.1902, 0.7131, 0.9574], ["N", "4e", 0.3123, 0.0355, 0.6494], ["H", "4e", 0.1966, 0.0887, 0.0214], ["H", "4e", 0.2586, 0.5379, 0.7508], ["H", "4e", 0.3647, 0.6243, 0.5515], ["H", "4e", 0.4128, 0.6868, 0.6679], ["Cl", "4e", 0.0223, 0.2064, 0.2414]], "relaxed_in": "r²SCAN+rVV10", "starting_structure": "a measured one from the Crystallography Open Database", "slab": {"atoms": 204, "thickness_A": 22.5, "surface_cell": {"a": 3.71, "b": 30.08, "gamma": 92.9}}}, "ground_state": {"method": "r²SCAN+rVV10", "program": "dft", "energy_above_hull_meV_per_atom": 450, "magnetic_order": "none"}, "notes_on_the_results": {"notes": ["The values leave out spin–orbit coupling, which takes the crystal's gap from 2.55 to 2.55 eV, and can move both band edges.", "Another cut of this face gives 0.2 J/m².", "The remaining notes are on the crystal's structure and ground state.", "Its volume ends 5% smaller than in the measured structure from which it began. The calculation leaves out thermal and zero-point expansion."]}, "run_times": {"this_property": ["The learned potential PET-OMat, first guess at the structure, which DFT may not use (68 atoms): 23 s on 4 vCPUs (Intel Xeon).", "The learned potential PET-OMat, screening and relaxations of candidate slabs, 6 runs: from 9 s (at most 128 atoms) to 15 min (at most 200 atoms, 2 faces) on 16 vCPUs, summing to 36 min.", "r²SCAN+rVV10 relaxation in a fixed cell, 8 runs (cell with vacuum): from 86 s (68 atoms, 10 k-points, 16 steps) to 18 min (204 atoms, 5 k-points, 22 steps) on 16 vCPUs, summing to 36 min.", "r²SCAN+rVV10 single point, 15 runs: from 11 s (68 atoms, 24 k-points) to 64 s (204 atoms, 6 k-points, cell with vacuum) on 16 vCPUs (AMD EPYC), summing to 7.8 min.", "r²SCAN+rVV10 single point with band energies, 6 runs: from 11 s (68 atoms, 10 k-points, bands at 1 k-point) to 2.3 min (204 atoms, 6 k-points, bands at 16 k-points, cell with vacuum) on 16 vCPUs (AMD EPYC), summing to 8.3 min.", "HSE06 single point with band energies (68 atoms, 10 k-points, bands at 3 k-points): 39 s on 32 vCPUs (AMD EPYC).", "HSE06 single point, 4 runs (cell with vacuum): from 70 s (68 atoms, 8 k-points) to 6.1 min (136 atoms, 4 k-points) on 16 vCPUs (AMD EPYC), summing to 17 min.", "Together these used 29 vCPU-hours.", "These runs were for 4 cuts of its faces together."]}}